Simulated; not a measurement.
{"series": "Core levels of the products of the adsorption of AlH3(NMe3) on bare silicides and aluminides", "what_changes": "the compound", "about": "These values are gathered from the members' own records, and the series may have further members that aren't given here. A pair of members is compared in the methods that have both. The methods disagree on it if two put it in opposite orders, each by more than any stated margin, and it's otherwise too close to tell if one is within that margin. Signs are counted likewise. A percentage is null where the mean size is within the margin. Agreement between methods doesn't show that they're right.", "quantities": [{"quantity": "Al 2p3/2 binding energy from the Fermi level, in eV", "methods_and_checks": ["Plane-wave PAW DFT in VASP 6.6.1, as the difference of total energies with and without a core hole, corrected on a surface for the hole's periodic images. Each functional takes the same structure, which r²SCAN+rVV10 in our DFT code relaxed, mostly from a learned potential's proposal. Each element's binding energies are tied to one measured line, so the functionals' agreement on their size shows little, and it's their changes between members that test them. The runs have a frozen core, and on our test molecules r²SCAN's 2p shifts of Al, Si, P and S were on average 6 to 7% larger than all-electron PySCF's, by up to 0.6 eV, and some metals' were off by as large a share or more. A small shift whose initial- and final-state parts nearly cancel can be off by a larger one. A member with unlike atoms of an element gives the sort that its note names. Unless the quantity names an element, that atom can be of another element from one member to the next, as the one that binds comes first. Outside metals each face has its own zero, its vacuum level, so a change of binding energy between faces includes that of their potentials, and spectra wouldn't show it as it stands. Members can differ in their site and coverage, and their own records have the known errors."], "members": [{"member": "bare CoSi₂(111), ending in a Si–Co–Si trilayer", "note": "2p3/2 of Al in C3H11AlN, bonded to 2 H and N, and to Co and Si of the surface; its sort is unchecked against measurements", "r²SCAN": 73.29, "RPBE": 73.33, "PBEsol": 73.26}, {"member": "bare NiSi(010), in the setting Pnma, whose b is the shortest axis", "note": "2p3/2 of Al in C3H11AlN, bonded to 2 H and N, and to Ni and Si of the surface; its sort is unchecked against measurements", "r²SCAN": 73.6, "RPBE": 73.58, "PBEsol": 73.51}], "agreement": {"margin": 0.1, "all methods": {"on_each_member's_sign": {"agree": 2, "disagree": 0}, "on_each_pair's_order": {"agree": 1, "disagree": 0}}, "RPBE against r²SCAN": {"on_each_member's_sign": {"agree": 2, "disagree": 0}, "on_each_pair's_order": {"agree": 1, "disagree": 0}, "mean_difference": 0.01, "mean_absolute_difference_as_percent_of_the_mean_size": 0.0, "mean_absolute_difference_in_changes_between_members_as_percent_of_their_mean_size": 19.4}, "PBEsol against r²SCAN": {"on_each_member's_sign": {"agree": 2, "disagree": 0}, "on_each_pair's_order": {"agree": 1, "disagree": 0}, "mean_difference": -0.06, "mean_absolute_difference_as_percent_of_the_mean_size": 0.1, "mean_absolute_difference_in_changes_between_members_as_percent_of_their_mean_size": 19.4}}}, {"quantity": "shift from free AlH3(NMe3)'s Al bonded to 3 H and N, in eV", "methods_and_checks": ["Plane-wave PAW DFT in VASP 6.6.1, as the difference of total energies with and without a core hole, corrected on a surface for the hole's periodic images. Each functional takes the same structure, which r²SCAN+rVV10 in our DFT code relaxed, mostly from a learned potential's proposal. Each element's binding energies are tied to one measured line, so the functionals' agreement on their size shows little, and it's their changes between members that test them. The runs have a frozen core, and on our test molecules r²SCAN's 2p shifts of Al, Si, P and S were on average 6 to 7% larger than all-electron PySCF's, by up to 0.6 eV, and some metals' were off by as large a share or more. A small shift whose initial- and final-state parts nearly cancel can be off by a larger one. A member with unlike atoms of an element gives the sort that its note names. Unless the quantity names an element, that atom can be of another element from one member to the next, as the one that binds comes first. Outside metals each face has its own zero, its vacuum level, so a change of binding energy between faces includes that of their potentials, and spectra wouldn't show it as it stands. Members can differ in their site and coverage, and their own records have the known errors."], "members": [{"member": "bare CoSi₂(111), ending in a Si–Co–Si trilayer", "note": "2p3/2 of Al in C3H11AlN, bonded to 2 H and N, and to Co and Si of the surface; counted from free AlH3(NMe3)'s Al bonded to 3 H and N; its sort is unchecked against measurements", "r²SCAN": 0.1, "RPBE": -0.07, "PBEsol": 0.03}, {"member": "bare NiSi(010), in the setting Pnma, whose b is the shortest axis", "note": "2p3/2 of Al in C3H11AlN, bonded to 2 H and N, and to Ni and Si of the surface; counted from free AlH3(NMe3)'s Al bonded to 3 H and N; its sort is unchecked against measurements", "r²SCAN": -0.16, "RPBE": -0.33, "PBEsol": -0.18}], "agreement": {"margin": 0.1, "all methods": {"on_each_member's_sign": {"agree": 1, "disagree": 0, "too_close_to_tell": 1}, "on_each_pair's_order": {"agree": 1, "disagree": 0}}, "RPBE against r²SCAN": {"on_each_member's_sign": {"agree": 1, "disagree": 0, "too_close_to_tell": 1}, "on_each_pair's_order": {"agree": 1, "disagree": 0}, "mean_difference": -0.17, "mean_absolute_difference_as_percent_of_the_mean_size": 130.8, "mean_absolute_difference_in_changes_between_members_as_percent_of_their_mean_size": 0.0}, "PBEsol against r²SCAN": {"on_each_member's_sign": {"agree": 1, "disagree": 0, "too_close_to_tell": 1}, "on_each_pair's_order": {"agree": 1, "disagree": 0}, "mean_difference": -0.045, "mean_absolute_difference_as_percent_of_the_mean_size": 34.6, "mean_absolute_difference_in_changes_between_members_as_percent_of_their_mean_size": 19.2}}}, {"quantity": "N 1s binding energy from the Fermi level, in eV", "methods_and_checks": ["Plane-wave PAW DFT in VASP 6.6.1, as the difference of total energies with and without a core hole, corrected on a surface for the hole's periodic images. Each functional takes the same structure, which r²SCAN+rVV10 in our DFT code relaxed, mostly from a learned potential's proposal. Each element's binding energies are tied to one measured line, so the functionals' agreement on their size shows little, and it's their changes between members that test them. The runs have a frozen core, and on our test molecules r²SCAN's 2p shifts of Al, Si, P and S were on average 6 to 7% larger than all-electron PySCF's, by up to 0.6 eV, and some metals' were off by as large a share or more. A small shift whose initial- and final-state parts nearly cancel can be off by a larger one. A member with unlike atoms of an element gives the sort that its note names. Unless the quantity names an element, that atom can be of another element from one member to the next, as the one that binds comes first. Outside metals each face has its own zero, its vacuum level, so a change of binding energy between faces includes that of their potentials, and spectra wouldn't show it as it stands. Members can differ in their site and coverage, and their own records have the known errors."], "members": [{"member": "bare CoSi₂(111), ending in a Si–Co–Si trilayer", "note": "1s of N in C3H11AlN, bonded to 3 C and Al; its own record has a doubt; its sort is unchecked against measurements. With a hole in every cell the work function is under 2 eV, so the species probably draws too many electrons.", "r²SCAN": 401.34, "RPBE": 401.4, "PBEsol": 401.47}, {"member": "bare NiSi(010), in the setting Pnma, whose b is the shortest axis", "note": "1s of N in C3H11AlN, bonded to 3 C and Al; its own record has a doubt; its sort is unchecked against measurements. With a hole in every cell the work function is under 2 eV, so the species probably draws too many electrons.", "r²SCAN": 401.42, "RPBE": 401.43, "PBEsol": 401.48}], "agreement": {"margin": 0.1, "all methods": {"on_each_member's_sign": {"agree": 2, "disagree": 0}, "on_each_pair's_order": {"agree": 0, "disagree": 0, "too_close_to_tell": 1}}, "RPBE against r²SCAN": {"on_each_member's_sign": {"agree": 2, "disagree": 0}, "on_each_pair's_order": {"agree": 0, "disagree": 0, "too_close_to_tell": 1}, "mean_difference": 0.035, "mean_absolute_difference_as_percent_of_the_mean_size": 0.0, "mean_absolute_difference_in_changes_between_members_as_percent_of_their_mean_size": null}, "PBEsol against r²SCAN": {"on_each_member's_sign": {"agree": 2, "disagree": 0}, "on_each_pair's_order": {"agree": 0, "disagree": 0, "too_close_to_tell": 1}, "mean_difference": 0.095, "mean_absolute_difference_as_percent_of_the_mean_size": 0.0, "mean_absolute_difference_in_changes_between_members_as_percent_of_their_mean_size": null}}}, {"quantity": "shift from free AlH3(NMe3)'s N bonded to 3 C and Al, in eV", "methods_and_checks": ["Plane-wave PAW DFT in VASP 6.6.1, as the difference of total energies with and without a core hole, corrected on a surface for the hole's periodic images. Each functional takes the same structure, which r²SCAN+rVV10 in our DFT code relaxed, mostly from a learned potential's proposal. Each element's binding energies are tied to one measured line, so the functionals' agreement on their size shows little, and it's their changes between members that test them. The runs have a frozen core, and on our test molecules r²SCAN's 2p shifts of Al, Si, P and S were on average 6 to 7% larger than all-electron PySCF's, by up to 0.6 eV, and some metals' were off by as large a share or more. A small shift whose initial- and final-state parts nearly cancel can be off by a larger one. A member with unlike atoms of an element gives the sort that its note names. Unless the quantity names an element, that atom can be of another element from one member to the next, as the one that binds comes first. Outside metals each face has its own zero, its vacuum level, so a change of binding energy between faces includes that of their potentials, and spectra wouldn't show it as it stands. Members can differ in their site and coverage, and their own records have the known errors."], "members": [{"member": "bare CoSi₂(111), ending in a Si–Co–Si trilayer", "note": "1s of N in C3H11AlN, bonded to 3 C and Al; counted from free AlH3(NMe3)'s N bonded to 3 C and Al; its own record has a doubt; its sort is unchecked against measurements. With a hole in every cell the work function is under 2 eV, so the species probably draws too many electrons.", "r²SCAN": 0.06, "RPBE": -0.07, "PBEsol": -0.03}, {"member": "bare NiSi(010), in the setting Pnma, whose b is the shortest axis", "note": "1s of N in C3H11AlN, bonded to 3 C and Al; counted from free AlH3(NMe3)'s N bonded to 3 C and Al; its own record has a doubt; its sort is unchecked against measurements. With a hole in every cell the work function is under 2 eV, so the species probably draws too many electrons.", "r²SCAN": -0.42, "RPBE": -0.56, "PBEsol": -0.5}], "agreement": {"margin": 0.1, "all methods": {"on_each_member's_sign": {"agree": 1, "disagree": 0, "too_close_to_tell": 1}, "on_each_pair's_order": {"agree": 1, "disagree": 0}}, "RPBE against r²SCAN": {"on_each_member's_sign": {"agree": 1, "disagree": 0, "too_close_to_tell": 1}, "on_each_pair's_order": {"agree": 1, "disagree": 0}, "mean_difference": -0.135, "mean_absolute_difference_as_percent_of_the_mean_size": 56.3, "mean_absolute_difference_in_changes_between_members_as_percent_of_their_mean_size": 2.1}, "PBEsol against r²SCAN": {"on_each_member's_sign": {"agree": 1, "disagree": 0, "too_close_to_tell": 1}, "on_each_pair's_order": {"agree": 1, "disagree": 0}, "mean_difference": -0.085, "mean_absolute_difference_as_percent_of_the_mean_size": 35.4, "mean_absolute_difference_in_changes_between_members_as_percent_of_their_mean_size": 2.1}}}, {"quantity": "C 1s binding energy from the Fermi level, in eV", "methods_and_checks": ["Plane-wave PAW DFT in VASP 6.6.1, as the difference of total energies with and without a core hole, corrected on a surface for the hole's periodic images. Each functional takes the same structure, which r²SCAN+rVV10 in our DFT code relaxed, mostly from a learned potential's proposal. Each element's binding energies are tied to one measured line, so the functionals' agreement on their size shows little, and it's their changes between members that test them. The runs have a frozen core, and on our test molecules r²SCAN's 2p shifts of Al, Si, P and S were on average 6 to 7% larger than all-electron PySCF's, by up to 0.6 eV, and some metals' were off by as large a share or more. A small shift whose initial- and final-state parts nearly cancel can be off by a larger one. A member with unlike atoms of an element gives the sort that its note names. Unless the quantity names an element, that atom can be of another element from one member to the next, as the one that binds comes first. Outside metals each face has its own zero, its vacuum level, so a change of binding energy between faces includes that of their potentials, and spectra wouldn't show it as it stands. Members can differ in their site and coverage, and their own records have the known errors."], "members": [{"member": "bare CoSi₂(111), ending in a Si–Co–Si trilayer", "note": "1s of C in C3H11AlN, bonded to 3 H and N; its own record has a doubt; its sort is unchecked against measurements. With a hole in every cell the work function is under 2 eV, so the species probably draws too many electrons.", "r²SCAN": 286.78, "RPBE": 286.8, "PBEsol": 286.74}, {"member": "bare NiSi(010), in the setting Pnma, whose b is the shortest axis", "note": "1s of C in C3H11AlN, bonded to 3 H and N; its own record has a doubt; its sort is unchecked against measurements. With a hole in every cell the work function is under 2 eV, so the species probably draws too many electrons.", "r²SCAN": 286.99, "RPBE": 286.93, "PBEsol": 286.85}], "agreement": {"margin": 0.1, "all methods": {"on_each_member's_sign": {"agree": 2, "disagree": 0}, "on_each_pair's_order": {"agree": 1, "disagree": 0}}, "RPBE against r²SCAN": {"on_each_member's_sign": {"agree": 2, "disagree": 0}, "on_each_pair's_order": {"agree": 1, "disagree": 0}, "mean_difference": -0.02, "mean_absolute_difference_as_percent_of_the_mean_size": 0.0, "mean_absolute_difference_in_changes_between_members_as_percent_of_their_mean_size": 38.1}, "PBEsol against r²SCAN": {"on_each_member's_sign": {"agree": 2, "disagree": 0}, "on_each_pair's_order": {"agree": 1, "disagree": 0}, "mean_difference": -0.09, "mean_absolute_difference_as_percent_of_the_mean_size": 0.0, "mean_absolute_difference_in_changes_between_members_as_percent_of_their_mean_size": 47.6}}}, {"quantity": "shift from free AlH3(NMe3)'s C bonded to 3 H and N, in eV", "methods_and_checks": ["Plane-wave PAW DFT in VASP 6.6.1, as the difference of total energies with and without a core hole, corrected on a surface for the hole's periodic images. Each functional takes the same structure, which r²SCAN+rVV10 in our DFT code relaxed, mostly from a learned potential's proposal. Each element's binding energies are tied to one measured line, so the functionals' agreement on their size shows little, and it's their changes between members that test them. The runs have a frozen core, and on our test molecules r²SCAN's 2p shifts of Al, Si, P and S were on average 6 to 7% larger than all-electron PySCF's, by up to 0.6 eV, and some metals' were off by as large a share or more. A small shift whose initial- and final-state parts nearly cancel can be off by a larger one. A member with unlike atoms of an element gives the sort that its note names. Unless the quantity names an element, that atom can be of another element from one member to the next, as the one that binds comes first. Outside metals each face has its own zero, its vacuum level, so a change of binding energy between faces includes that of their potentials, and spectra wouldn't show it as it stands. Members can differ in their site and coverage, and their own records have the known errors."], "members": [{"member": "bare CoSi₂(111), ending in a Si–Co–Si trilayer", "note": "1s of C in C3H11AlN, bonded to 3 H and N; counted from free AlH3(NMe3)'s C bonded to 3 H and N; its own record has a doubt; its sort is unchecked against measurements. With a hole in every cell the work function is under 2 eV, so the species probably draws too many electrons.", "r²SCAN": -0.07, "RPBE": -0.2, "PBEsol": -0.16}, {"member": "bare NiSi(010), in the setting Pnma, whose b is the shortest axis", "note": "1s of C in C3H11AlN, bonded to 3 H and N; counted from free AlH3(NMe3)'s C bonded to 3 H and N; its own record has a doubt; its sort is unchecked against measurements. With a hole in every cell the work function is under 2 eV, so the species probably draws too many electrons.", "r²SCAN": -0.43, "RPBE": -0.59, "PBEsol": -0.52}], "agreement": {"margin": 0.1, "all methods": {"on_each_member's_sign": {"agree": 1, "disagree": 0, "too_close_to_tell": 1}, "on_each_pair's_order": {"agree": 1, "disagree": 0}}, "RPBE against r²SCAN": {"on_each_member's_sign": {"agree": 1, "disagree": 0, "too_close_to_tell": 1}, "on_each_pair's_order": {"agree": 1, "disagree": 0}, "mean_difference": -0.145, "mean_absolute_difference_as_percent_of_the_mean_size": 58.0, "mean_absolute_difference_in_changes_between_members_as_percent_of_their_mean_size": 8.3}, "PBEsol against r²SCAN": {"on_each_member's_sign": {"agree": 1, "disagree": 0, "too_close_to_tell": 1}, "on_each_pair's_order": {"agree": 1, "disagree": 0}, "mean_difference": -0.09, "mean_absolute_difference_as_percent_of_the_mean_size": 36.0, "mean_absolute_difference_in_changes_between_members_as_percent_of_their_mean_size": 0.0}}}, {"quantity": "shift from the substrate's own line, of a surface atom that the species has changed, in eV", "methods_and_checks": ["Plane-wave PAW DFT in VASP 6.6.1, as the difference of total energies with and without a core hole, corrected on a surface for the hole's periodic images. Each functional takes the same structure, which r²SCAN+rVV10 in our DFT code relaxed, mostly from a learned potential's proposal. Each element's binding energies are tied to one measured line, so the functionals' agreement on their size shows little, and it's their changes between members that test them. The runs have a frozen core, and on our test molecules r²SCAN's 2p shifts of Al, Si, P and S were on average 6 to 7% larger than all-electron PySCF's, by up to 0.6 eV, and some metals' were off by as large a share or more. A small shift whose initial- and final-state parts nearly cancel can be off by a larger one. A member with unlike atoms of an element gives the sort that its note names. Unless the quantity names an element, that atom can be of another element from one member to the next, as the one that binds comes first. Outside metals each face has its own zero, its vacuum level, so a change of binding energy between faces includes that of their potentials, and spectra wouldn't show it as it stands. Members can differ in their site and coverage, and their own records have the known errors."], "members": [{"member": "bare CoSi₂(111), ending in a Si–Co–Si trilayer", "note": "2p3/2 of surface Si bonded to H, 3 Co and 2 Si, and to Al of the species; its sort is unchecked against measurements", "r²SCAN": -0.04, "RPBE": -0.05, "PBEsol": -0.05}, {"member": "bare NiSi(010), in the setting Pnma, whose b is the shortest axis", "note": "2p3/2 of surface Ni bonded to H and 4 Si, and to Al of the species; its sort is unchecked against measurements", "r²SCAN": -0.17, "RPBE": -0.16, "PBEsol": -0.16}], "agreement": {"margin": 0.1, "all methods": {"on_each_member's_sign": {"agree": 1, "disagree": 0, "too_close_to_tell": 1}, "on_each_pair's_order": {"agree": 1, "disagree": 0}}, "RPBE against r²SCAN": {"on_each_member's_sign": {"agree": 1, "disagree": 0, "too_close_to_tell": 1}, "on_each_pair's_order": {"agree": 1, "disagree": 0}, "mean_difference": 0.0, "mean_absolute_difference_as_percent_of_the_mean_size": 9.5, "mean_absolute_difference_in_changes_between_members_as_percent_of_their_mean_size": 15.4}, "PBEsol against r²SCAN": {"on_each_member's_sign": {"agree": 1, "disagree": 0, "too_close_to_tell": 1}, "on_each_pair's_order": {"agree": 1, "disagree": 0}, "mean_difference": 0.0, "mean_absolute_difference_as_percent_of_the_mean_size": 9.5, "mean_absolute_difference_in_changes_between_members_as_percent_of_their_mean_size": 15.4}}}]}